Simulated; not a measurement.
{"formula": "La4CoZn2", "space_group": "P2_1/m", "property": "orbital make-up of the electronic states", "method": {"name": "r²SCAN, with Löwdin's projections of the states", "program": "our DFT code", "known_error": "In our tests on 61 crystals, our DFT code and VASP agreed within 0.05 eV on a centre and 1 point on a share nine times in ten, but another choice of orbitals often changes a share by 10 to 60% of itself, and typically moves a centre by 0.1 eV, or by 0.3 for an early metal's d and 0.7 for a metal's p."}, "notes": ["Our DFT code projects the states on free atoms' orbitals, made orthogonal by Löwdin's method, and our own script averages over energy, so counts and shares are approximate.", "A shell's centre is the mean energy of the middle 80% of its filled states, over all its element's atoms, and its marks are the means around their 10% and 90% points. Its count includes its share of the bonds, so a formally empty shell has one too.", "In our tests against measurement (in arXiv:1505.05245 and arXiv:2007.11150), r²SCAN put the d states of Zn and Cd 1.6 to 3.2 eV too high.", "Energies are from the Fermi level, and states are counted down to −12 eV, or −17 for La 5d and Zn 3d. A shell may have gaps between its marks, so its centre is a mean and needn't be a level. Weight in a distant band can pull a mark far out, and the centre too.", "Densities of states are of both spins, and are converged to about 5%, except beside narrow peaks and in dips. Those at the Fermi level are averaged over about 0.1 eV, so beside a steep edge they take in its tail.", "The rest of the states lies in shells that aren't named, such as most elements' outer s, or in no orbital, as between the atoms. Most metals' empty p shells aren't projected on, so their neighbours' counts and shares take in part of that weight.", "The d shell of La is wide enough to take in part of the neighbours' states, so its weight in the filled states and at the Fermi level can be too high.", "The f shell of La is empty in the free atom, so its count is mixed in from other states, and its weight in the filled states and at the Fermi level depends much on the projection.", "The remaining notes are on the crystal's structure and ground state.", "r²SCAN puts the magnetic metals Cr, Fe and Co too low in energy beside many of their compounds, so one that has been made can seem unstable, most of all where that element is among its competing phases."], "values": {"filled_shells": {"La 5d": {"electrons_per_atom": 2.5, "centre_eV": -1.45, "lower_mark_eV": -3.7, "upper_mark_eV": -0.3}, "La 4f": {"electrons_per_atom": 0.2, "centre_eV": -1.22, "lower_mark_eV": -2.8, "upper_mark_eV": -0.2}, "Co 3d": {"electrons_per_atom": 7.9, "centre_eV": -1.79, "lower_mark_eV": -2.3, "upper_mark_eV": -0.8}, "Zn 3d": {"electrons_per_atom": 9.9, "centre_eV": -7.1, "lower_mark_eV": -7.2, "upper_mark_eV": -7.0}}, "states_at_the_fermi_level_per_eV_per_atom": 0.83, "mean_states_per_eV_per_atom_in_ranges_from_the_fermi_level": {"−1.5 to 0 eV": 0.97, "−0.3 to 0 eV": 0.82, "0 to 0.3 eV": 0.85, "0 to 1.5 eV": 1.05}, "shares_at_the_fermi_level_percent": {"La 5d": 62, "Co 3d": 11, "La 4f": 7, "the rest": 20}, "states_at_the_fermi_level_per_eV_per_atom_of_its_element": {"La 5d": 0.9, "La 4f": 0.095, "Co 3d": 0.64, "Zn 3d": 0.01}}, "structure": {"cell": {"a": 7.095, "b": 7.045, "c": 8.454, "beta": 114.8}, "sites": [["La", "2e", 0.1842, 0.25, 0.0979], ["La", "2e", 0.7714, 0.25, 0.6458], ["La", "4f", 0.3468, 0.0182, 0.7227], ["Co", "2e", 0.4026, 0.25, 0.3906], ["Zn", "2e", 0.0446, 0.25, 0.3909], ["Zn", "2e", 0.7189, 0.25, 0.0113]], "relaxed_in": "r²SCAN", "starting_structure": "a calculated one from the Alexandria database"}, "ground_state": {"method": "r²SCAN", "program": "our DFT code", "energy_above_hull_meV_per_atom": 67, "magnetic_order": "none"}, "notes_on_the_results": {"notes": ["Within 1.5 eV of the Fermi level the density of states, per eV and atom and averaged over about 0.1 eV, is highest (1.32) at +1.30 eV. Within 1.5 eV of the Fermi level it is lowest (0.79) at −1.35 eV."]}, "run_times": {"this_property": ["Our DFT code, r²SCAN single point with density of states (14 atoms, 150 k-points, 900-point k-mesh for the density of states): 2.3 min on 16 vCPUs (AMD EPYC)."]}}